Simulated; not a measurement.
{"material": "amorphous C₉₁H₉ at 3.464 g/cm³", "family": "covalent amorphous films", "design": {"base": "C", "second": "H", "second_percent": 9, "third": null, "third_percent": 0, "fourth": null, "fourth_percent": 0, "packing": 105}, "nominal_atomic_percent": {"C": 91.0, "H": 9.0}, "method": "One cell of this glass, which learned potentials quenched from the melt and DFT then relaxed. One cell's values scatter about the glass's. Springs hindered gas molecules from forming while it was hot, and where there is Si they also hinder any O from bonding to C or H. The density is an input. So fast a quench leaves far more dangling bonds than a real film has, and the composition may really crystallise or unmix. VASP then calculated the cells in r²SCAN+rVV10 at one k-point, without spin. A cell counts as relaxed if no force is over 0.15 eV/Å. A learned potential proposes how the ions follow a strain or a field, and directions in which it slides are pinned. That can leave one cell's modulus a fifth too high. The moduli are Voigt's averages, an upper bound. Neighbours are counted within 0.4 Å of the sum of their covalent radii but not across four-membered rings, and their means are over the atoms other than hydrogen. The mean bond length averages each kind of bond's median, and leaves out bonds to hydrogen. The formation energy is from the elements' crystals and molecules, whose runs had their own cutoff and k-meshes, with no correction. The electrons' responses are plain r²SCAN's. The spectrum is of independent electrons on a finer mesh, with the empty bands raised by HSE06's shift. The index is at 633 nm, from ε∞ in a finite field, with that spectrum's dispersion. A defect's absorption can pull a cell's index below √ε∞.", "check_against_measurements": {"summary": "Against measurements on deposited films, at their measured densities, this method's mean error, and its root-mean-square error in a change, were: Young's modulus 15% high and 31% (9 cases, and 4 with no value); index 31% high and 76% (10 cases, and 7 with no value); dielectric constant κ 4% low and 23% (13 cases, and 1 with no value). Over amorphous materials of all sorts, they were 1% high and 2% for 50 bond lengths, and 1% high and 13% for 53 coordination numbers. The index did no better than predicting no change. No formation energy or thermal conductivity was compared.", "properties": {"Young's modulus": {"bar": "missed, with an error in a change of 31%, against a bar of 22% and 143% for predicting no change", "least_change_taken_as_resolved": "37%"}, "dielectric constant κ": {"bar": "missed, with an error in a change of 23%, against a bar of 15% and 40% for predicting no change", "least_change_taken_as_resolved": "27%"}, "mean bond length": {"bar": "missed, with an error in a change of 2.7% among films, against a bar of 2% and 22% for predicting no change", "least_change_taken_as_resolved": "4%"}, "mean coordination number": {"bar": "missed, with an error in a change of 13% (15% among films), against a bar of 10% and 69% for predicting no change", "least_change_taken_as_resolved": "17%"}}, "failed": {"refractive index": "an error in a change of 76%, against a bar of 3.5% and 18% for predicting no change"}}, "atoms_in_the_cell": {"C": 100, "H": 10}, "density_g_per_cm3": 3.464, "youngs_modulus_gpa": 1009.508, "mean_coordination": 3.97, "mean_bond_length_angstrom": 1.51, "formation_energy_ev_per_atom": 0.618, "pressure_gpa": 35.79, "bulk_modulus_gpa": 486.88, "shear_modulus_gpa": 437.232, "hse06_gap_between_levels_at_gamma_ev": 0.823, "failures": ["It gave no response to a field. Its ε∞ was very uneven or far too large, as a level in the gap can make it, and is left out."], "structure_from_the_learned_potential": {"cubic_cell_side_angstrom": 8.342, "positions_angstrom": {"C": [[1.184, 7.48, 3.318], [3.787, 7.273, 7.296], [5.679, 5.201, 4.09], [7.27, 2.061, 7.445], [1.489, 2.891, 7.231], [5.72, 1.911, 7.457], [7.082, 6.884, 3.683], [1.296, 0.848, 5.814], [0.183, 4.15, 0.574], [3.029, 5.123, 3.499], [8.146, 7.606, 2.762], [5.077, 7.415, 2.475], [3.856, 3.791, 3.065], [1.524, 6.478, 7.64], [3.222, 4.854, 7.269], [4.969, 7.566, 5.084], [7.606, 2.59, 6.101], [7.905, 4.002, 3.532], [7.454, 0.143, 0.571], [3.41, 1.317, 7.093], [1.344, 2.74, 2.556], [4.918, 6.028, 5.091], [6.253, 8.009, 4.353], [6.807, 1.809, 5.123], [5.303, 5.524, 6.436], [2.139, 0.409, 6.911], [1.573, 5.202, 3.987], [1.86, 0.999, 0.971], [0.168, 6.795, 5.637], [7.074, 3.991, 5.951], [5.068, 1.448, 2.705], [2.065, 5.136, 8.106], [2.381, 4.687, 1.216], [1.063, 4.162, 7.807], [5.899, 0.272, 2.979], [2.429, 7.247, 2.429], [2.357, 7.864, 1.126], [3.702, 7.892, 0.364], [2.968, 5.79, 2.192], [0.906, 1.495, 1.911], [6.055, 6.103, 2.937], [5.607, 4.05, 6.266], [4.815, 1.172, 6.43], [3.897, 1.025, 0.151], [4.224, 5.868, 7.425], [0.607, 4.876, 2.954], [0.771, 2.317, 6.045], [5.319, 1.884, 5.207], [7.326, 0.49, 5.042], [2.985, 2.685, 6.916], [3.117, 1.757, 1.104], [2.61, 2.363, 4.586], [6.611, 5.168, 1.853], [6.138, 3.944, 0.03], [2.681, 6.924, 5.188], [5.013, 3.894, 3.942], [5.147, 5.996, 0.254], [6.038, 7.709, 7.261], [5.997, 8.303, 0.322], [7.358, 0.638, 2.787], [1.199, 0.481, 8.069], [6.988, 3.798, 2.481], [1.135, 4.062, 1.819], [5.31, 1.319, 0.354], [7.351, 3.224, 0.255], [4.849, 3.271, 5.244], [4.552, 3.653, 1.657], [2.903, 4.594, 5.762], [6.957, 2.616, 1.563], [8.108, 0.709, 7.664], [8.226, 7.242, 1.191], [1.376, 6.659, 4.523], [7.703, 1.53, 3.937], [1.284, 2.982, 4.885], [3.372, 3.393, 0.846], [1.2, 7.434, 0.369], [3.403, 3.191, 5.567], [4.991, 7.35, 0.986], [1.504, 4.41, 5.2], [3.593, 8.004, 3.04], [7.744, 5.717, 0.84], [5.244, 3.333, 7.499], [3.761, 3.554, 7.776], [3.617, 1.31, 2.539], [4.888, 8.027, 6.486], [0.041, 0.012, 5.925], [7.566, 6.153, 4.797], [0.255, 6.213, 6.98], [3.47, 8.067, 4.541], [2.484, 7.293, 6.685], [7.147, 4.782, 4.687], [3.485, 5.672, 4.882], [0.361, 2.743, 3.767], [5.502, 4.76, 1.002], [2.37, 0.901, 4.746], [7.51, 5.952, 7.771], [2.895, 2.561, 3.178], [6.175, 6.258, 7.446], [7.768, 1.321, 1.616], [5.497, 2.276, 1.598]], "H": [[3.95, 5.938, 1.836], [5.966, 3.462, 3.253], [1.686, 0.346, 3.86], [6.886, 8.04, 6.753], [1.289, 2.27, 8.073], [1.042, 0.831, 2.745], [0.21, 5.77, 2.569], [5.004, 1.666, 4.104], [7.557, 4.558, 6.714], [0.757, 4.741, 5.885]]}}, "structure_relaxed_by_dft": {"cubic_cell_side_angstrom": 8.342, "positions_angstrom": {"C": [[1.159, 7.385, 3.275], [3.777, 7.286, 7.301], [5.668, 5.157, 4.073], [7.29, 2.075, 7.455], [1.461, 2.979, 7.213], [5.741, 1.959, 7.491], [7.055, 6.872, 3.724], [1.293, 0.843, 5.833], [0.198, 4.215, 0.606], [3.041, 5.124, 3.483], [8.166, 7.584, 2.743], [5.073, 7.434, 2.483], [3.841, 3.779, 3.054], [1.509, 6.483, 7.681], [3.226, 4.87, 7.268], [4.955, 7.573, 5.097], [7.599, 2.575, 6.088], [7.924, 3.991, 3.519], [7.454, 0.141, 0.577], [3.406, 1.341, 7.111], [1.344, 2.722, 2.55], [4.911, 6.02, 5.087], [6.252, 8.006, 4.368], [6.803, 1.765, 5.138], [5.293, 5.546, 6.42], [2.148, 0.428, 6.922], [1.596, 5.173, 3.943], [1.874, 0.999, 0.988], [0.202, 6.659, 5.666], [7.046, 3.962, 5.876], [5.088, 1.511, 2.698], [2.112, 5.181, 8.15], [2.412, 4.679, 1.206], [0.978, 4.382, 7.681], [5.903, 0.299, 3.003], [2.43, 7.228, 2.425], [2.357, 7.87, 1.13], [3.699, 7.909, 0.367], [2.994, 5.787, 2.18], [0.909, 1.473, 1.922], [6.031, 6.101, 2.958], [5.598, 4.055, 6.232], [4.818, 1.19, 6.479], [3.897, 1.047, 0.16], [4.222, 5.879, 7.413], [0.621, 4.85, 2.929], [0.763, 2.326, 6.05], [5.3, 1.853, 5.254], [7.349, 0.452, 5.059], [2.985, 2.719, 6.933], [3.122, 1.78, 1.115], [2.614, 2.367, 4.597], [6.6, 5.173, 1.892], [6.315, 4.127, 8.28], [2.67, 6.916, 5.19], [4.975, 3.825, 3.928], [5.125, 6.011, 0.266], [6.042, 7.725, 7.289], [5.99, 8.324, 0.336], [7.353, 0.628, 2.796], [1.207, 0.501, 8.079], [6.978, 3.779, 2.483], [1.157, 4.052, 1.787], [5.315, 1.342, 0.37], [7.404, 3.221, 0.265], [4.83, 3.25, 5.252], [4.594, 3.662, 1.627], [2.887, 4.597, 5.757], [6.984, 2.614, 1.532], [8.114, 0.711, 7.669], [8.216, 7.237, 1.179], [1.355, 6.633, 4.537], [7.702, 1.506, 3.956], [1.29, 2.957, 4.867], [3.397, 3.414, 0.845], [1.179, 7.455, 0.368], [3.391, 3.187, 5.574], [4.982, 7.365, 0.991], [1.512, 4.379, 5.143], [3.604, 8.008, 3.046], [7.709, 5.706, 0.909], [5.308, 3.401, 7.485], [3.795, 3.586, 7.776], [3.634, 1.338, 2.545], [4.878, 8.035, 6.514], [0.054, 8.294, 5.985], [7.543, 6.107, 4.798], [0.312, 5.82, 7.043], [3.47, 8.054, 4.548], [2.467, 7.301, 6.69], [7.127, 4.736, 4.613], [3.483, 5.669, 4.879], [0.361, 2.719, 3.763], [5.526, 4.777, 1.003], [2.372, 0.892, 4.742], [7.319, 5.66, 7.857], [2.879, 2.565, 3.174], [6.142, 6.293, 7.462], [7.776, 1.303, 1.62], [5.521, 2.288, 1.569]], "H": [[3.979, 5.937, 1.828], [6.077, 3.443, 3.143], [1.825, 0.627, 3.844], [6.855, 8.083, 6.748], [1.264, 2.442, 8.119], [1.044, 0.792, 2.741], [0.23, 5.76, 2.564], [4.844, 1.479, 4.367], [7.545, 4.539, 6.586], [0.682, 4.688, 5.691]]}}, "run_times": ["melt and quenches on learned NEPs in LAMMPS, and an anneal on PET-MAD-S 1.6, 6 runs (108 to 110 atoms): 6,392 to 7,489 s each on 4 vCPUs (AMD EPYC).", "r²SCAN+rVV10 relaxation in VASP, 6 runs (108 to 110 atoms): 338 to 1,140 s each on 16 vCPUs (AMD EPYC).", "r²SCAN response to a field in VASP, with no result: 229 s on 16 vCPUs (AMD EPYC).", "r²SCAN+rVV10 elastic constants in VASP, 6 runs (108 to 110 atoms): 714 to 1,072 s each on 16 vCPUs (AMD EPYC, Intel Xeon).", "HSE06 levels in VASP, 4 runs (108 to 110 atoms): 62 to 284 s each on 16 vCPUs (AMD EPYC, Intel Xeon).", "r²SCAN optical spectrum in VASP, 4 runs (108 to 110 atoms): 209 to 346 s each on 16 vCPUs (AMD EPYC, Intel Xeon).", "r²SCAN response to a field in VASP, 3 runs (109 to 110 atoms): 272 to 1,125 s each on 16 vCPUs (AMD EPYC, Intel Xeon).", "r²SCAN+rVV10 force constants in VASP, 2 runs (109 to 110 atoms): 323 to 748 s each on 16 vCPUs (AMD EPYC, Intel Xeon).", "r²SCAN+rVV10 force constants in VASP, with no result: 341 s on 16 vCPUs (AMD EPYC)."]}